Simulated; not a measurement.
{"step": "cyclo[CCCHCHCHCH]* + O* → cyclo[CCCCHCHCH]* + OH*", "face": "Rh(100)", "about": "Part of a network of reactions for the thermal atomic layer deposition of Rh on itself. The slab was cut from the crystal at rev-vdW-DF2's lattice (a = 3.811 Å), and is 7.6 Å thick, with its lowest 60% of atoms held. In rev-vdW-DF2 its surface energy is 14% above that of the lowest face that was tried, (111). In rev-vdW-DF2's tests of this slab with Cl, CO and an adatom, a finer k-mesh than the energies' moved an energy of adsorption by up to 0.01 eV (0.6%), a wider cell (where the site was the same) by 0.007 eV (0.4%), and more held layers by 0.02 eV (1.1%), where the percentages are of those energies' mean size.", "method": "Plane-wave PAW DFT in our DFT code. rev-vdW-DF2 made the structures and vibrations, from starts that learned potentials proposed, and r²SCAN+rVV10, optB88-vdW and RPBE are single points on those structures. optB88-vdW is close kin to rev-vdW-DF2, so their agreement shows little, and RPBE has no dispersion, so it binds large fragments too weakly. A star marks what is adsorbed. Each fragment is alone in its cell on a clean face, where a film that grows is crowded and rough. Energies are electronic, with no zero-point energy unless they say so. The slab is Rh80, with its lowest 48 atoms held, in a cell of 1.16 nm² by 25 Å, with a dipole correction. Its k-mesh is 2×2 shifted for structures and 3×3 for energies, which are extrapolated from a Gaussian smearing of 0.2 eV. Each energy had a search for lower electronic states. rev-vdW-DF2's also tested for a magnet, and the other methods have spin only where it found one. Wavenumbers are with the slab held still, so by the reduced mass the stretch of a bond to one of its atoms is too low, by up to about half where that atom is much the lighter. Reactants and products are each at their lowest found, and apart, from runs that aren't among those timed here. Atoms count as bonded within 1.22 times the sum of their covalent radii plus 0.1 Å, and hollows of different stacking aren't told apart.", "search": "The learned potential PET-MAD began 18 scans and 40 guesses with the bonds half made, and refined the lowest, which it also tried at 24 other places. Another learned potential climbed from 32 copies of the lowest tops. DFT tried 1 of the lowest paths, and a lower one may exist. Moves between sites and conformers are taken to be faster than the step. One calculator jumped between all these structures, which is the likely cause of any warning on its trajectory's energy.", "known_errors": ["Against 15 barriers of small molecules on Ru, Rh, Ir and NiAl, derived from measurements (three are those of functionals that match molecular beams, one of them RPBE), the mean absolute error was 0.41 eV (46% of the mean size) in rev-vdW-DF2, 0.50 (55%) in r²SCAN+rVV10, 0.35 (39%) in optB88-vdW and 0.16 (18%) in RPBE. On average rev-vdW-DF2 put the 7 from the gas 0.56 eV (77%) too low, the 5 splittings on the surface 0.29 eV (31%) too low and the 3 recombinations 0.28 eV (22%) too high. In rev-vdW-DF2, 29 differences between them of over 0.2 eV (0.87 on average) were 58% off, and 86% had the right sign. So rev-vdW-DF2 missed our pass mark (0.2 eV and 25%, with differences under 50% off and 85% right in sign). RPBE met it. Trends between faces are barely tested. No measured case had a halogen, a precursor or a large ligand, or was on Mo or a silicide.", "A random 162 steps were searched again on PET-MAD alone, about three times as hard and from another seed. In rev-vdW-DF2 its top was over 0.1 eV lower (about 14% of a typical barrier) in 24, and that much higher in 11. Only 10 of the lower ones were converged saddles that lead to the products, and those were at most 0.5 eV lower.", "As a test of the program alone, VASP made r²SCAN+rVV10 single points on the same structures for 1099 steps of smaller fragments without spin. Its barriers differed from our DFT code's by a mean 0.004 eV (0.6% of their mean size), and by at most 0.03."], "outcome": "The top is a saddle that was converged on DFT's forces, with a negative curvature along its mode. DFT relaxations from its two sides gave the structures before and after it. Those could stop at 0.05 eV/Å, so either may be a shelf and no true minimum.", "top_above_the_reactants_eV": {"rev-vdW-DF2": 1.21, "r²SCAN+rVV10": 1.3, "optB88-vdW": 1.24, "RPBE": 1.21, "range": "0.09 eV, 7% of their mean size (0.09 eV without RPBE)"}, "reaction_energy_eV": {"rev-vdW-DF2": 1.15, "r²SCAN+rVV10": 1.2, "optB88-vdW": 1.16, "RPBE": 1.06, "range": "0.14 eV, 12% of their mean size (0.05 eV without RPBE)", "signs": "agree"}, "rates": {"about": "By transition-state theory, at kT/h over the highest in free energy of the top and the two sides, with no tunnelling, diffusion or count of equivalent paths. Where two fragments meet, a constant is per site, and is to be multiplied by both coverages. The adsorbate's atoms vibrate harmonically on a rigid slab, with imaginary modes and those under 50 cm⁻¹ raised to that, which understates the entropy of what is loosely bound.", "°C": [200, 300, 400], "forward": {"rev-vdW-DF2_zero_point_change_to_the_top_eV": -0.13, "rev-vdW-DF2_prefactor_over_the_top_at_300_°C_per_s": "3.1e+12", "log10_rate_constant_per_s": {"rev-vdW-DF2": [0.9, 3.0, 4.4], "r²SCAN+rVV10": [-0.1, 2.1, 3.7], "optB88-vdW": [0.6, 2.7, 4.2], "RPBE": [1.0, 3.0, 4.4], "range": [1.1, 0.9, 0.7], "range_without_RPBE": [1.0, 0.9, 0.7]}}, "backward": {"rev-vdW-DF2_zero_point_change_to_the_top_eV": -0.11, "rev-vdW-DF2_prefactor_over_the_top_at_300_°C_per_s": "1.8e+12", "log10_rate_constant_per_s": {"rev-vdW-DF2": [12.8, 12.7, 12.6], "r²SCAN+rVV10": [12.2, 12.2, 12.2], "optB88-vdW": [12.5, 12.5, 12.4], "RPBE": [11.8, 11.9, 11.9], "range": [1.0, 0.8, 0.7], "range_without_RPBE": [0.6, 0.5, 0.4]}}}, "in_rev-vdW-DF2": {"apart": {"cyclo[CCCHCHCHCH]*": "C to 2 Rh (×2); C to 1 Rh (×2)", "O*": "O to 4 Rh", "cyclo[CCCCHCHCH]*": "C to 2 Rh (×2); C to 1 Rh (×2)", "OH*": "O to 2 Rh"}, "along_the_path": {"before": {"eV_against_the_top_on_the_structures_mesh": -1.09, "parting_C9–H10_Å": 1.09, "forming_H10–O11_Å": 2.27, "bonded": "C to 2 Rh (×2); C to 1 Rh (×2); O to 2 Rh"}, "top": {"eV_against_the_top_on_the_structures_mesh": 0.0, "parting_C9–H10_Å": 1.56, "forming_H10–O11_Å": 1.11, "bonded": "C to 2 Rh (×2); C to 1 Rh (×2); O to 2 Rh"}, "after": {"eV_against_the_top_on_the_structures_mesh": -0.09, "parting_C9–H10_Å": 2.19, "forming_H10–O11_Å": 0.99, "bonded": "C to 2 Rh (×2); C to 1 Rh (×2); O to 2 Rh"}}, "at_the_top": {"bonds_to_the_slab_Å": {"C1–Rh(s)": [1.99, 2.18], "C2–Rh(s)": [2.0, 2.14], "C3–Rh(s)": [2.37], "C9–Rh(s)": [2.12], "O11–Rh(s)": [2.02, 2.02]}, "own_bonds_Å": {"C1–C2": 1.43, "C2–C3": 1.43, "C3–C5": 1.43, "C5–C7": 1.39, "C1–C9": 1.4, "C7–C9": 1.43}, "bader_charge_e": -0.97, "bader_charges_e": {"C1": -0.21, "C2": -0.2, "C3": -0.06, "C5": -0.01, "C7": 0.0, "C9": -0.23, "O11": -0.89}, "work_function_eV": {"clean": 5.37, "with_it": 5.01}, "d_band_centre_of_the_bonded_atoms_when_clean_eV": -1.7, "largest_move_of_a_slab_atom_Å": 0.16, "wavenumbers_cm-1": "647i 85 146 206 237 250 329 343 377 443 459 524 602 656 706 763 839 925 931 964 1007 1047 1141 1154 1236 1274 1304 1360 1404 1453 3063 3072 3084", "structure_Å": "C1 0.00 0.00 1.40; C2 -0.01 -1.42 1.51; C3 -0.93 -2.01 2.42; H4 -0.89 -3.08 2.65; C5 -1.77 -1.15 3.20; H6 -2.45 -1.62 3.92; C7 -1.78 0.22 3.04; H8 -2.49 0.84 3.60; C9 -0.89 0.83 2.09; H10 -0.43 2.31 1.94; O11 -0.16 3.31 1.54; Rh(s) -1.55 0.79 0.08; Rh(s) 1.28 0.69 0.04; Rh(s) -1.54 -2.01 0.14; Rh(s) 1.27 -2.02 0.08; Rh(s) -1.53 3.47 0.06; Rh(s) 1.25 3.41 0.11"}}, "run_times": ["a search for a fragment's poses with the learned potential PET-MAD (90 atoms): 479 s on 16 vCPUs (AMD EPYC).", "a search for a step's saddles with the learned potential PET-MAD (91 atoms): 1,539 s on 16 vCPUs (AMD EPYC).", "rev-vdW-DF2 search for a saddle and its ends in our DFT code, with the learned potential PET-MAD choosing the steps (91 atoms): 1,492 s on 16 vCPUs (Intel Xeon).", "rev-vdW-DF2 relaxation of a slab in our DFT code (80 atoms): 67 s on 16 vCPUs (Intel Xeon).", "rev-vdW-DF2 single point on a slab in our DFT code, with a search for lower electronic states, 3 runs (80 to 91 atoms): 36 to 1,401 s each on 16 vCPUs (AMD EPYC, Intel Xeon).", "r²SCAN+rVV10 single point on a slab in our DFT code, with a search for lower electronic states, 2 runs (80 to 91 atoms): 157 to 230 s each on 16 vCPUs (AMD EPYC).", "optB88-vdW single point on a slab in our DFT code, with a search for lower electronic states, 2 runs (80 to 91 atoms): 129 to 244 s each on 16 vCPUs (Intel Xeon).", "RPBE single point on a slab in our DFT code, with a search for lower electronic states, 2 runs (80 to 91 atoms): 120 to 153 s each on 16 vCPUs (Intel Xeon).", "searches for saddles and their ends with a learned potential, and not DFT (91 atoms): 28 s on one shared H100.", "rev-vdW-DF2 force constants of an adsorbate by finite differences in our DFT code, 2 runs (91 atoms): 1,258 to 2,036 s each on 16 vCPUs (Intel Xeon)."]}